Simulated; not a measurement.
{"formula": "BiCuOS", "space_group": "P4/nmm", "property": "dielectric response", "method": {"name": "r²SCAN perturbation theory, at 0 K", "program": "dft", "known_error": "In our tests of r²SCAN on salts of Pb or Bi, without spin–orbit coupling, the static permittivity was typically 17% from the measured one and up to 68% (12 crystals), and the electronic permittivity was typically 26% too low where it was over 10 (6 crystals)."}, "notes": ["Our six compounds of Cu had electronic permittivities 15 to 38% too high.", "The indices and the reflectance, at normal incidence, hold well below the gap and above the vibrations, and the polarisability is by Clausius and Mossotti's relation. A single permittivity is a mean over directions, and the single index and the reflectance follow from the mean electronic permittivity. The principal indices are listed lowest first, and the birefringence is their spread.", "Tensors have x along a and y in the plane of a and b, and a Born tensor is that of the atom at its site's listed position, with a row for each direction of the field.", "The listed frequencies are harmonic, at Γ and transverse, with each degenerate set given once. Stability away from Γ wasn't calculated.", "The remaining notes are on the crystal's structure and ground state.", "The ground state's two gaps alone don't show whether spin–orbit coupling has inverted the bands.", "r²SCAN puts Cu's and Ag's filled d levels too high, so such a compound's gap is typically 0.6 to 1.1 eV too narrow, and can close.", "With spin–orbit coupling a gap in r²SCAN is usually too narrow, unless the bands are inverted, so it needn't be nearer the real one than the gap without."], "caution": "Some of these results are doubtful; see the notes after them.", "structure": {"origin_choice": 2, "cell": {"a": 3.858, "c": 8.624}, "sites": [["Bi", "2c", 0.25, 0.25, 0.3525], ["Cu", "2a", 0.75, 0.25, 0], ["O", "2b", 0.75, 0.25, 0.5], ["S", "2c", 0.25, 0.25, 0.8353]], "relaxed_in": "r²SCAN", "starting_structure": "a calculated one, made by putting other elements into a structure from the Materials Project or the Crystallography Open Database and relaxing it with the learned potential PET-OMat"}, "values": {"static_permittivity": 102, "electronic_permittivity": 10.9, "ionic_permittivity": 91.2, "refractive_index": 3.31, "principal_refractive_indices": [3.168, 3.377, 3.377], "birefringence": 0.209, "reflectance_below_the_gap": 0.287, "electronic_polarisability_Å3_per_formula_unit": 11.8, "static_permittivity_tensor": [[134, 0, 0], [0, 134, 0], [0, 0, 38.9]], "electronic_permittivity_tensor": [[11.4, 0, 0], [0, 11.4, 0], [0, 0, 10.0]], "born_charges_e": [{"site": "Bi", "mean": 5.89, "tensor": [[5.94, 0, 0], [0, 5.94, 0], [0, 0, 5.79]]}, {"site": "Cu", "mean": 0.97, "tensor": [[1.1, 0, 0], [0, 1.1, 0], [0, 0, 0.7]]}, {"site": "O", "mean": -3.88, "tensor": [[-3.8, 0, 0], [0, -3.8, 0], [0, 0, -4.03]]}, {"site": "S", "mean": -2.98, "tensor": [[-3.24, 0, 0], [0, -3.24, 0], [0, 0, -2.46]]}], "infrared_active_frequencies_cm-1": [42, 88, 100, 150, 276, 437], "permittivity_that_each_adds": [44.1, 3.65, 33.3, 4.86, 4.09, 1.12], "other_optical_frequencies_cm-1": [66, 85, 89, 161, 215, 277, 367, 444], "highest_polar_longitudinal_frequency_cm-1": 517}, "ground_state": {"method": "r²SCAN", "program": "dft", "energy_above_hull_meV_per_atom": 0, "magnetic_order": "none"}, "notes_on_the_results": {"notes": ["The least direct gap is only 0.85 eV in r²SCAN, whose gaps are usually too narrow, and spin–orbit coupling is left out, so the electronic permittivity and the figures that follow from it may be far off.", "Of the 91.2 that the ions add to the mean permittivity, 44.1 comes from the vibration at 42 cm⁻¹ (kinetic energy 49% Cu, 31% Bi and 19% S) and 33.3 from that at 100 cm⁻¹ (62% S and 31% Cu). The polar vibrations' mean frequency, weighted by what each adds and taken over inverse squares, is 56 cm⁻¹.", "The lowest optical vibration's kinetic energy is 49% Cu, 31% Bi and 19% S, and the highest one's 100% O.", "Spin–orbit coupling more than halves the gap in r²SCAN, so these values, which leave it out, may be far off.", "The structure's symmetry forbids piezoelectricity."]}, "run_times": {"this_property": ["r²SCAN DFPT Γ-point phonons, permittivity and Born charges with their ground state (8 atoms, 192 k-points, further k-points of its own for the field's response): 27 s on 16 vCPUs (AMD EPYC).", "r²SCAN DFPT Γ-point phonons with their ground state (8 atoms, 648 k-points): 49 s on 16 vCPUs (AMD EPYC).", "Together these used 20 vCPU-minutes."]}}